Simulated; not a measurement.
{"material": "amorphous LuScO₃ on 4H-SiC", "family": "amorphous insulators on GaN and silicon carbide", "design": {"channel": "4H-SiC", "host": "Lu", "guest": "Sc", "share": 0.5, "nitrogen": 0}, "what": "band alignment of amorphous LuScO₃ on 4H-SiC(0001)", "method": "The line-up is the mean of 10 stacks in r²SCAN, and the insulator's edges are the median of 6 vibrating cells in dielectric-dependent PBE0. All were quenched with the learned potential PET-MAD. The channel's edges are HSE06's, with spin–orbit coupling. The code is our DFT code, but for the channel's lattice and spin–orbit shift and the permittivity, which are VASP's. The interfaces are abrupt, with no interlayer. A stack has a gap if r²SCAN gives it over 0.3 eV at its one k-point. The others are averaged in, and the barriers are unsound if they are the majority. The optical permittivity is from r²SCAN in VASP.", "check_against_measurements": {"summary": "Barriers for holes were compared with 18 photoemission values from three groups, mostly of simple oxides on GaN. A change of insulator within one group's values was 0.63 eV off, against 1.03 eV for predicting no change, but among the metal oxides alone it was hardly better than predicting no change. Barriers for electrons failed the same check (1.6 eV off, no better than no change), and oxynitrides, the interface's own dipole and the other properties are unchecked.", "properties": {"barrier for holes": {"bar": "missed, with an error in a change of 0.63 eV, where 0.5 was allowed and predicting no change gives 1.03", "least_change_taken_as_resolved": "0.65 eV"}}, "failed": {"barrier for electrons": "an error in a change of 1.63 eV, against a bar of 0.50 and 1.60 for predicting no change"}}, "known_limit": "Against 12 measured cases on GaN and SiC, ten of this method's conduction edges were within about 0.8 eV, as often high as low. MgO's was about 3 eV too low, and that of an oxide of Al and Ti 1.5 eV too high. So a change in the barrier for electrons between insulators was no better than predicting none.", "caveats": ["By our own rule, a cell is partly crystallised if its cations' strongest Bragg peak is over half a perfect crystal's. Glassy ones have 0.15 to 0.4 of it, and some lie between.", "The hybrid's gaps of these glasses can miss those of real films by about 2 eV either way. Silica's is 9.9 eV against a measured 8.9 (Afanas'ev and Stesmans, 2000), and MgO's barriers on GaN are 2.3 eV for holes and 0.1 for electrons, against a measured 1.2 and 2.8 (Supardan and colleagues, 2019)."], "percent_of_stacks_with_a_gap": 100.0, "channel_gap_ev": 3.137, "values": {"electron_barrier_ev": 0.487, "hole_barrier_ev": 2.182, "insulator_gap_ev": 5.806, "density_g_cm3": 6.687, "optical_permittivity": 3.923}, "standard_errors_of_sampling": {"electron_barrier_ev": 0.068, "hole_barrier_ev": 0.079, "insulator_gap_ev": 0.069, "density_g_cm3": 0.057, "optical_permittivity": 0.025}, "partly_crystallised_but_counted_with_the_rest": {"stacks": "2 of 10", "cells_of_the_glass": "0 of 6"}, "definitions": "The barrier for holes is the channel's valence edge less the insulator's, and that for electrons is the insulator's conduction edge less the channel's. By our own rule, the glass's valence edge passes over one filled level for every 20 anions, which in oxides usually puts it 0.2 to 0.7 eV under the highest, and with nitrogen can put it further. Its conduction edge passes over up to as many empty levels that are spread over fewer than ten atoms.", "run_times": ["r²SCAN and HSE06 on the channel's crystal in our DFT code (8 atoms): 8 s on 16 vCPUs (Intel Xeon).", "melt, quench and vibrations of the glass with PET-MAD, 6 runs (105 atoms): 1,645 to 2,265 s each on 4 vCPUs (AMD EPYC).", "r²SCAN relaxation of the glass in our DFT code, 6 runs (105 atoms): 235 to 772 s each on 16 vCPUs (AMD EPYC, Intel Xeon).", "levels of the glass in our DFT code, once with HSE06 and twice with dielectric-dependent PBE0, 6 runs (105 atoms): 438 to 767 s each on 16 vCPUs (AMD EPYC, Intel Xeon).", "melt and quench of the insulator on the channel with PET-MAD, 10 runs (275 atoms): 1,118 to 1,828 s each on 16 vCPUs (AMD EPYC).", "r²SCAN relaxation of the stack in our DFT code, 10 runs (371 atoms): 284 to 699 s each on 16 vCPUs (AMD EPYC, Intel Xeon)."]}